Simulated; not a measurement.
{"series": "Si on the C site of 4H-SiC in a stack of nitrided SiO₂ on 4H-SiC(11-20), by its depth at interface 2, 4H-SiC(11-20) under nitrided SiO₂", "what_changes": "its depth, and with it the local bonds and strain, and the potential of any built-in field, which in a glass is an accident of this small cell", "about": "These values are gathered from the members' own records, and the series may have further members that aren't given here. A pair of members is compared in the methods that have both. The methods disagree on it if two put it in opposite orders, each by more than any stated margin, and it's otherwise too close to tell if one is within that margin. Signs are counted likewise. A percentage is null where the mean size is within the margin. Agreement between methods doesn't show that they're right.", "quantities": [{"quantity": "the level +2/+1, in eV over the valence edge of 4H-SiC", "methods_and_checks": ["Plane-wave PAW DFT, with waves that fade out about a cutoff of 510 eV and end at 561, the one k-point (¼, ¼, ¼) and 0.01 eV of Gaussian smearing. The meta-GGA r²SCAN and the screened hybrid HSE06 each relaxed all the atoms, at a fixed lattice. Each cell is a periodic stack of 200 to 350 atoms or so, and a charge's images are corrected for in a model of layered dielectrics. Each charge has the lowest form that a search found near that site with the charge kept at the defect. Where a level lies outside the stack's gap, one of its charges is only metastable, and may lie several eV over a form that gives its carrier to the bands. A layer's band edges are calculated apart, in the same functional on a k-mesh, and lined up by the potential at its inner atoms. They are the bulk material's, and lack a thin layer's confinement, though a monolayer's are those of the lone sheet. A crystal's have r²SCAN's shift from spin–orbit coupling, which nothing else has, and a glass's lie in the tails of its bands. Against 10 measured levels of dangling bonds at Si and SiC under SiO₂, HSE06 was 0.58 eV off on average (28% of the gap). That failed our check, as it did no better between like cases than predicting no change. On Si its +1/0 levels were on average 0.31 eV too low (28%), and its 0/−1 levels 0.13 eV too high (12%). On SiC those of a C adatom over a second-layer C, which may not be the measured centre, were 2.01 eV too high (62%). On the hollow site, which was tried afterwards, its +1/0 level was 0.43 eV too low (13%), and its 0/−1 level 0.92 eV too high (28%). Against 46 measured levels of main-group defects in bulk crystals, placed in the middle of such stacks' channels, HSE06 gave a value for 43, and was 0.13 eV off on average (7% of the gap). That missed our marks, but beat predicting no change between like cases. Against 24 measured levels of transition metals placed likewise, HSE06 was 0.18 eV off on average (13% of the gap). That passed our check. Against 9 measured levels in insulators, which are less surely assigned, HSE06 gave a value for 7, and was 0.54 eV off on average (8% of the insulator's calculated gap), mostly too low. That missed our marks, but beat predicting no change between like cases. Against 36 measured valence offsets at insulators, HSE06 was 0.73 eV off on average (36% of their size), mostly too low. That missed our marks, but beat predicting no change between like cases. HSE06's isotropic hyperfine couplings were a median of 22% from 9 measured ones. That missed our marks, but beat predicting no change between like cases."], "members": [{"member": "2.1 Å into the 4H-SiC from interface 2, 4H-SiC(11-20) under nitrided SiO₂ (at C22, which was bonded to four Si)", "HSE06": 0.0, "HISS": 0.25, "TASK": -0.75, "r²SCAN": -0.52}, {"member": "3.8 Å into the 4H-SiC from interface 2, 4H-SiC(11-20) under nitrided SiO₂ (at C36, which was bonded to four Si)", "HSE06": -0.04, "HISS": 0.15, "TASK": -0.54, "r²SCAN": -0.35}, {"member": "5.3 Å into the 4H-SiC from interface 2, 4H-SiC(11-20) under nitrided SiO₂ (at C54, which was bonded to four Si)", "HSE06": -0.21, "HISS": -0.09, "TASK": -0.46, "r²SCAN": -0.39}, {"member": "6.8 Å into the 4H-SiC from interface 2, 4H-SiC(11-20) under nitrided SiO₂ (at C68, which was bonded to four Si)", "HSE06": -0.12, "HISS": -0.01, "TASK": -0.35, "r²SCAN": -0.31}], "agreement": {"margin": 0.05, "HISS against HSE06": {"on_each_member's_sign": {"agree": 1, "disagree": 0, "too_close_to_tell": 3}, "on_each_pair's_order": {"agree": 5, "disagree": 0, "too_close_to_tell": 1}, "mean_difference": 0.168, "mean_absolute_difference_as_percent_of_the_mean_size": 181.1, "mean_absolute_difference_in_changes_between_members_as_percent_of_their_mean_size": 69.0}, "TASK against HSE06": {"on_each_member's_sign": {"agree": 2, "disagree": 0, "too_close_to_tell": 2}, "on_each_pair's_order": {"agree": 1, "disagree": 4, "too_close_to_tell": 1}, "mean_difference": -0.432, "mean_absolute_difference_as_percent_of_the_mean_size": 467.6, "mean_absolute_difference_in_changes_between_members_as_percent_of_their_mean_size": 254.9}, "r²SCAN against HSE06": {"on_each_member's_sign": {"agree": 2, "disagree": 0, "too_close_to_tell": 2}, "on_each_pair's_order": {"agree": 1, "disagree": 2, "too_close_to_tell": 3}, "mean_difference": -0.3, "mean_absolute_difference_as_percent_of_the_mean_size": 324.3, "mean_absolute_difference_in_changes_between_members_as_percent_of_their_mean_size": 160.6}}}, {"quantity": "the level +1/0, in eV over the valence edge of 4H-SiC", "methods_and_checks": ["Plane-wave PAW DFT, with waves that fade out about a cutoff of 510 eV and end at 561, the one k-point (¼, ¼, ¼) and 0.01 eV of Gaussian smearing. The meta-GGA r²SCAN and the screened hybrid HSE06 each relaxed all the atoms, at a fixed lattice. Each cell is a periodic stack of 200 to 350 atoms or so, and a charge's images are corrected for in a model of layered dielectrics. Each charge has the lowest form that a search found near that site with the charge kept at the defect. Where a level lies outside the stack's gap, one of its charges is only metastable, and may lie several eV over a form that gives its carrier to the bands. A layer's band edges are calculated apart, in the same functional on a k-mesh, and lined up by the potential at its inner atoms. They are the bulk material's, and lack a thin layer's confinement, though a monolayer's are those of the lone sheet. A crystal's have r²SCAN's shift from spin–orbit coupling, which nothing else has, and a glass's lie in the tails of its bands. Against 10 measured levels of dangling bonds at Si and SiC under SiO₂, HSE06 was 0.58 eV off on average (28% of the gap). That failed our check, as it did no better between like cases than predicting no change. On Si its +1/0 levels were on average 0.31 eV too low (28%), and its 0/−1 levels 0.13 eV too high (12%). On SiC those of a C adatom over a second-layer C, which may not be the measured centre, were 2.01 eV too high (62%). On the hollow site, which was tried afterwards, its +1/0 level was 0.43 eV too low (13%), and its 0/−1 level 0.92 eV too high (28%). Against 46 measured levels of main-group defects in bulk crystals, placed in the middle of such stacks' channels, HSE06 gave a value for 43, and was 0.13 eV off on average (7% of the gap). That missed our marks, but beat predicting no change between like cases. Against 24 measured levels of transition metals placed likewise, HSE06 was 0.18 eV off on average (13% of the gap). That passed our check. Against 9 measured levels in insulators, which are less surely assigned, HSE06 gave a value for 7, and was 0.54 eV off on average (8% of the insulator's calculated gap), mostly too low. That missed our marks, but beat predicting no change between like cases. Against 36 measured valence offsets at insulators, HSE06 was 0.73 eV off on average (36% of their size), mostly too low. That missed our marks, but beat predicting no change between like cases. HSE06's isotropic hyperfine couplings were a median of 22% from 9 measured ones. That missed our marks, but beat predicting no change between like cases."], "members": [{"member": "2.1 Å into the 4H-SiC from interface 2, 4H-SiC(11-20) under nitrided SiO₂ (at C22, which was bonded to four Si)", "HSE06": 0.28, "HISS": 0.49, "TASK": -0.07, "r²SCAN": 0.0}, {"member": "3.8 Å into the 4H-SiC from interface 2, 4H-SiC(11-20) under nitrided SiO₂ (at C36, which was bonded to four Si)", "HSE06": 0.45, "HISS": 0.65, "TASK": 0.12, "r²SCAN": 0.17}, {"member": "5.3 Å into the 4H-SiC from interface 2, 4H-SiC(11-20) under nitrided SiO₂ (at C54, which was bonded to four Si)", "HSE06": 0.25, "HISS": 0.4, "TASK": 0.02, "r²SCAN": 0.01}, {"member": "6.8 Å into the 4H-SiC from interface 2, 4H-SiC(11-20) under nitrided SiO₂ (at C68, which was bonded to four Si)", "HSE06": 0.3, "HISS": 0.45, "TASK": 0.07, "r²SCAN": 0.07}], "agreement": {"margin": 0.05, "HISS against HSE06": {"on_each_member's_sign": {"agree": 4, "disagree": 0}, "on_each_pair's_order": {"agree": 3, "disagree": 0, "too_close_to_tell": 3}, "mean_difference": 0.177, "mean_absolute_difference_as_percent_of_the_mean_size": 55.5, "mean_absolute_difference_in_changes_between_members_as_percent_of_their_mean_size": 37.1}, "TASK against HSE06": {"on_each_member's_sign": {"agree": 2, "disagree": 1, "too_close_to_tell": 1}, "on_each_pair's_order": {"agree": 2, "disagree": 0, "too_close_to_tell": 4}, "mean_difference": -0.285, "mean_absolute_difference_as_percent_of_the_mean_size": 89.1, "mean_absolute_difference_in_changes_between_members_as_percent_of_their_mean_size": 74.2}, "r²SCAN against HSE06": {"on_each_member's_sign": {"agree": 2, "disagree": 0, "too_close_to_tell": 2}, "on_each_pair's_order": {"agree": 3, "disagree": 0, "too_close_to_tell": 3}, "mean_difference": -0.258, "mean_absolute_difference_as_percent_of_the_mean_size": 80.5, "mean_absolute_difference_in_changes_between_members_as_percent_of_their_mean_size": 30.6}}}, {"quantity": "the formation energy of charge +2, in eV, with atoms exchanged with their elements and the Fermi level at the valence edge of 4H-SiC", "methods_and_checks": ["Plane-wave PAW DFT, with waves that fade out about a cutoff of 510 eV and end at 561, the one k-point (¼, ¼, ¼) and 0.01 eV of Gaussian smearing. The meta-GGA r²SCAN and the screened hybrid HSE06 each relaxed all the atoms, at a fixed lattice. Each cell is a periodic stack of 200 to 350 atoms or so, and a charge's images are corrected for in a model of layered dielectrics. Each charge has the lowest form that a search found near that site with the charge kept at the defect. Where a level lies outside the stack's gap, one of its charges is only metastable, and may lie several eV over a form that gives its carrier to the bands. A layer's band edges are calculated apart, in the same functional on a k-mesh, and lined up by the potential at its inner atoms. They are the bulk material's, and lack a thin layer's confinement, though a monolayer's are those of the lone sheet. A crystal's have r²SCAN's shift from spin–orbit coupling, which nothing else has, and a glass's lie in the tails of its bands. Against 10 measured levels of dangling bonds at Si and SiC under SiO₂, HSE06 was 0.58 eV off on average (28% of the gap). That failed our check, as it did no better between like cases than predicting no change. On Si its +1/0 levels were on average 0.31 eV too low (28%), and its 0/−1 levels 0.13 eV too high (12%). On SiC those of a C adatom over a second-layer C, which may not be the measured centre, were 2.01 eV too high (62%). On the hollow site, which was tried afterwards, its +1/0 level was 0.43 eV too low (13%), and its 0/−1 level 0.92 eV too high (28%). Against 46 measured levels of main-group defects in bulk crystals, placed in the middle of such stacks' channels, HSE06 gave a value for 43, and was 0.13 eV off on average (7% of the gap). That missed our marks, but beat predicting no change between like cases. Against 24 measured levels of transition metals placed likewise, HSE06 was 0.18 eV off on average (13% of the gap). That passed our check. Against 9 measured levels in insulators, which are less surely assigned, HSE06 gave a value for 7, and was 0.54 eV off on average (8% of the insulator's calculated gap), mostly too low. That missed our marks, but beat predicting no change between like cases. Against 36 measured valence offsets at insulators, HSE06 was 0.73 eV off on average (36% of their size), mostly too low. That missed our marks, but beat predicting no change between like cases. HSE06's isotropic hyperfine couplings were a median of 22% from 9 measured ones. That missed our marks, but beat predicting no change between like cases."], "members": [{"member": "2.1 Å into the 4H-SiC from interface 2, 4H-SiC(11-20) under nitrided SiO₂ (at C22, which was bonded to four Si)", "HSE06": 3.91, "HISS": 3.62, "r²SCAN": 4.81}, {"member": "3.8 Å into the 4H-SiC from interface 2, 4H-SiC(11-20) under nitrided SiO₂ (at C36, which was bonded to four Si)", "HSE06": 3.84, "HISS": 3.6, "r²SCAN": 4.53}, {"member": "5.3 Å into the 4H-SiC from interface 2, 4H-SiC(11-20) under nitrided SiO₂ (at C54, which was bonded to four Si)", "HSE06": 4.11, "HISS": 4.0, "r²SCAN": 4.64}, {"member": "6.8 Å into the 4H-SiC from interface 2, 4H-SiC(11-20) under nitrided SiO₂ (at C68, which was bonded to four Si)", "HSE06": 4.05, "HISS": 3.93, "r²SCAN": 4.58}], "agreement": {"margin": 0.05, "all methods": {"on_each_member's_sign": {"agree": 4, "disagree": 0}, "on_each_pair's_order": {"agree": 2, "disagree": 2, "too_close_to_tell": 2}}, "HISS against HSE06": {"on_each_member's_sign": {"agree": 4, "disagree": 0}, "on_each_pair's_order": {"agree": 5, "disagree": 0, "too_close_to_tell": 1}, "mean_difference": -0.19, "mean_absolute_difference_as_percent_of_the_mean_size": 4.8, "mean_absolute_difference_in_changes_between_members_as_percent_of_their_mean_size": 69.5}, "r²SCAN against HSE06": {"on_each_member's_sign": {"agree": 4, "disagree": 0}, "on_each_pair's_order": {"agree": 3, "disagree": 2, "too_close_to_tell": 1}, "mean_difference": 0.662, "mean_absolute_difference_as_percent_of_the_mean_size": 16.7, "mean_absolute_difference_in_changes_between_members_as_percent_of_their_mean_size": 133.7}}}, {"quantity": "the formation energy of charge +1, in eV, with atoms exchanged with their elements and the Fermi level at the valence edge of 4H-SiC", "methods_and_checks": ["Plane-wave PAW DFT, with waves that fade out about a cutoff of 510 eV and end at 561, the one k-point (¼, ¼, ¼) and 0.01 eV of Gaussian smearing. The meta-GGA r²SCAN and the screened hybrid HSE06 each relaxed all the atoms, at a fixed lattice. Each cell is a periodic stack of 200 to 350 atoms or so, and a charge's images are corrected for in a model of layered dielectrics. Each charge has the lowest form that a search found near that site with the charge kept at the defect. Where a level lies outside the stack's gap, one of its charges is only metastable, and may lie several eV over a form that gives its carrier to the bands. A layer's band edges are calculated apart, in the same functional on a k-mesh, and lined up by the potential at its inner atoms. They are the bulk material's, and lack a thin layer's confinement, though a monolayer's are those of the lone sheet. A crystal's have r²SCAN's shift from spin–orbit coupling, which nothing else has, and a glass's lie in the tails of its bands. Against 10 measured levels of dangling bonds at Si and SiC under SiO₂, HSE06 was 0.58 eV off on average (28% of the gap). That failed our check, as it did no better between like cases than predicting no change. On Si its +1/0 levels were on average 0.31 eV too low (28%), and its 0/−1 levels 0.13 eV too high (12%). On SiC those of a C adatom over a second-layer C, which may not be the measured centre, were 2.01 eV too high (62%). On the hollow site, which was tried afterwards, its +1/0 level was 0.43 eV too low (13%), and its 0/−1 level 0.92 eV too high (28%). Against 46 measured levels of main-group defects in bulk crystals, placed in the middle of such stacks' channels, HSE06 gave a value for 43, and was 0.13 eV off on average (7% of the gap). That missed our marks, but beat predicting no change between like cases. Against 24 measured levels of transition metals placed likewise, HSE06 was 0.18 eV off on average (13% of the gap). That passed our check. Against 9 measured levels in insulators, which are less surely assigned, HSE06 gave a value for 7, and was 0.54 eV off on average (8% of the insulator's calculated gap), mostly too low. That missed our marks, but beat predicting no change between like cases. Against 36 measured valence offsets at insulators, HSE06 was 0.73 eV off on average (36% of their size), mostly too low. That missed our marks, but beat predicting no change between like cases. HSE06's isotropic hyperfine couplings were a median of 22% from 9 measured ones. That missed our marks, but beat predicting no change between like cases."], "members": [{"member": "2.1 Å into the 4H-SiC from interface 2, 4H-SiC(11-20) under nitrided SiO₂ (at C22, which was bonded to four Si)", "HSE06": 3.92, "HISS": 3.87, "r²SCAN": 4.29}, {"member": "3.8 Å into the 4H-SiC from interface 2, 4H-SiC(11-20) under nitrided SiO₂ (at C36, which was bonded to four Si)", "HSE06": 3.8, "HISS": 3.75, "r²SCAN": 4.19}, {"member": "5.3 Å into the 4H-SiC from interface 2, 4H-SiC(11-20) under nitrided SiO₂ (at C54, which was bonded to four Si)", "HSE06": 3.9, "HISS": 3.91, "r²SCAN": 4.25}, {"member": "6.8 Å into the 4H-SiC from interface 2, 4H-SiC(11-20) under nitrided SiO₂ (at C68, which was bonded to four Si)", "HSE06": 3.92, "HISS": 3.92, "r²SCAN": 4.27}], "agreement": {"margin": 0.05, "all methods": {"on_each_member's_sign": {"agree": 4, "disagree": 0}, "on_each_pair's_order": {"agree": 3, "disagree": 0, "too_close_to_tell": 3}}, "HISS against HSE06": {"on_each_member's_sign": {"agree": 4, "disagree": 0}, "on_each_pair's_order": {"agree": 3, "disagree": 0, "too_close_to_tell": 3}, "mean_difference": -0.0225, "mean_absolute_difference_as_percent_of_the_mean_size": 0.7, "mean_absolute_difference_in_changes_between_members_as_percent_of_their_mean_size": 60.5}, "r²SCAN against HSE06": {"on_each_member's_sign": {"agree": 4, "disagree": 0}, "on_each_pair's_order": {"agree": 3, "disagree": 0, "too_close_to_tell": 3}, "mean_difference": 0.365, "mean_absolute_difference_as_percent_of_the_mean_size": 9.4, "mean_absolute_difference_in_changes_between_members_as_percent_of_their_mean_size": 36.8}}}, {"quantity": "the formation energy of charge 0, in eV, with atoms exchanged with their elements", "methods_and_checks": ["Plane-wave PAW DFT, with waves that fade out about a cutoff of 510 eV and end at 561, the one k-point (¼, ¼, ¼) and 0.01 eV of Gaussian smearing. The meta-GGA r²SCAN and the screened hybrid HSE06 each relaxed all the atoms, at a fixed lattice. Each cell is a periodic stack of 200 to 350 atoms or so, and a charge's images are corrected for in a model of layered dielectrics. Each charge has the lowest form that a search found near that site with the charge kept at the defect. Where a level lies outside the stack's gap, one of its charges is only metastable, and may lie several eV over a form that gives its carrier to the bands. A layer's band edges are calculated apart, in the same functional on a k-mesh, and lined up by the potential at its inner atoms. They are the bulk material's, and lack a thin layer's confinement, though a monolayer's are those of the lone sheet. A crystal's have r²SCAN's shift from spin–orbit coupling, which nothing else has, and a glass's lie in the tails of its bands. Against 10 measured levels of dangling bonds at Si and SiC under SiO₂, HSE06 was 0.58 eV off on average (28% of the gap). That failed our check, as it did no better between like cases than predicting no change. On Si its +1/0 levels were on average 0.31 eV too low (28%), and its 0/−1 levels 0.13 eV too high (12%). On SiC those of a C adatom over a second-layer C, which may not be the measured centre, were 2.01 eV too high (62%). On the hollow site, which was tried afterwards, its +1/0 level was 0.43 eV too low (13%), and its 0/−1 level 0.92 eV too high (28%). Against 46 measured levels of main-group defects in bulk crystals, placed in the middle of such stacks' channels, HSE06 gave a value for 43, and was 0.13 eV off on average (7% of the gap). That missed our marks, but beat predicting no change between like cases. Against 24 measured levels of transition metals placed likewise, HSE06 was 0.18 eV off on average (13% of the gap). That passed our check. Against 9 measured levels in insulators, which are less surely assigned, HSE06 gave a value for 7, and was 0.54 eV off on average (8% of the insulator's calculated gap), mostly too low. That missed our marks, but beat predicting no change between like cases. Against 36 measured valence offsets at insulators, HSE06 was 0.73 eV off on average (36% of their size), mostly too low. That missed our marks, but beat predicting no change between like cases. HSE06's isotropic hyperfine couplings were a median of 22% from 9 measured ones. That missed our marks, but beat predicting no change between like cases."], "members": [{"member": "2.1 Å into the 4H-SiC from interface 2, 4H-SiC(11-20) under nitrided SiO₂ (at C22, which was bonded to four Si)", "HSE06": 4.2, "HISS": 4.36, "r²SCAN": 4.29}, {"member": "3.8 Å into the 4H-SiC from interface 2, 4H-SiC(11-20) under nitrided SiO₂ (at C36, which was bonded to four Si)", "HSE06": 4.25, "HISS": 4.4, "r²SCAN": 4.35}, {"member": "5.3 Å into the 4H-SiC from interface 2, 4H-SiC(11-20) under nitrided SiO₂ (at C54, which was bonded to four Si)", "HSE06": 4.15, "HISS": 4.31, "r²SCAN": 4.27}, {"member": "6.8 Å into the 4H-SiC from interface 2, 4H-SiC(11-20) under nitrided SiO₂ (at C68, which was bonded to four Si)", "HSE06": 4.22, "HISS": 4.37, "r²SCAN": 4.34}], "agreement": {"margin": 0.05, "all methods": {"on_each_member's_sign": {"agree": 4, "disagree": 0}, "on_each_pair's_order": {"agree": 2, "disagree": 0, "too_close_to_tell": 4}}, "HISS against HSE06": {"on_each_member's_sign": {"agree": 4, "disagree": 0}, "on_each_pair's_order": {"agree": 2, "disagree": 0, "too_close_to_tell": 4}, "mean_difference": 0.155, "mean_absolute_difference_as_percent_of_the_mean_size": 3.7, "mean_absolute_difference_in_changes_between_members_as_percent_of_their_mean_size": 12.5}, "r²SCAN against HSE06": {"on_each_member's_sign": {"agree": 4, "disagree": 0}, "on_each_pair's_order": {"agree": 2, "disagree": 0, "too_close_to_tell": 4}, "mean_difference": 0.107, "mean_absolute_difference_as_percent_of_the_mean_size": 2.6, "mean_absolute_difference_in_changes_between_members_as_percent_of_their_mean_size": 34.4}}}]}